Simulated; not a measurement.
{"property": "capture of carriers at a defect's level", "host": "diamond", "formula": "C", "space_group": "Fd-3m", "defect": "B on a site of C next to Mg on a site of C", "symbol": "B_C–Mg_C", "level": "(-1/-2)", "series": ["Capture at the levels of B_C–Mg_C in diamond", "Capture at the (-1/-2) level of B_C in diamond, alone and with a neighbouring defect", "Capture at the (-1/-2) level of Mg_C in diamond, alone and with a neighbouring defect"], "method": "Every value is calculated by DFT, and not measured, in our plane-wave PAW DFT code. Each is under its method's name: the screened hybrid HSE06; DD-r²SCAN, which is r²SCAN with a share of 1/ε∞ = 0.173 of unscreened exact exchange; the middle-range hybrid HISS; or plain r²SCAN, whose gap is too narrow. The cell has 216 sites, on r²SCAN's lattice, with a shifted 2×2×2 k-mesh and smooth cutoffs centred on 390 eV (HSE06, DD-r²SCAN, HISS and r²SCAN). Each charge's start came from a search of many sites, shapes and spins in r²SCAN and HSE06, on an earlier build. HSE06 relaxed those starts. To find two states that a downhill path joins, one charge's structure is then given the other charge and relaxed. Each method relaxed both states at those spins, and followed each along the line through the minima, with closed shells kept unpolarised. Lower electronic states were searched for at both minima's structures, and not at the other points. The points take a looser SCF tolerance than the default, which moved a test's energy by under 0.2 meV. Where the carrier leaves its orbital on the defect, the difference of the two curves is extended as a straight line. Levels have Kumagai and Oba's correction (Phys. Rev. B 89, 195205), and count from that method's own band edges. Cross-sections follow Alkauskas, Yan and Van de Walle (Phys. Rev. B 90, 075202), on each method's anharmonic curves. All take HSE06's electron–phonon coupling with the bands within 26 meV of the edge, uncorrected for the cell's charge, and a point charge's Sommerfeld factor at HSE06's harmonic mean mass. That analysis is by our own code. There is no spin–orbit coupling, dispersion term, vibrational entropy or narrowing of the gap by vibrations.", "lab_check": {"result": "This kind missed most of the marks that were set before it was compared with measurements. Only its levels passed. The figures are HSE06's, mostly for Si, Ge and GaN, and no gate oxide or silicon nitride was checked.", "levels": "Passed in HSE06 and DD-r²SCAN, and missed in the other two. 55 of 57 were found, and missed by 0.13 eV on average (10% of the gap), and by up to 0.67. DD-r²SCAN's missed by 0.13, HISS's by 0.18 and r²SCAN's by 0.28. Differences within a host missed by 0.14 eV, which is 90% of their mean size, though those over 0.2 eV had the right sign in 93% of pairs. The only three in oxides (Ga₂O₃ and ZnO) were all about 0.4 eV too shallow (34 to 71% of their depth). HSE06's gaps of GaN and AlN are 8% too narrow, and the other hybrids' 5 to 16% too wide. Oxides' gaps may be further off.", "relaxation_energies": "Missed. 20 were too large by 0.17 eV on average (53% of the measured mean), as an offset and not a factor, and the other hybrids' were larger still. In GaN about 0.07 eV of that comes from how the measured ones are defined. Changes within a host were good to 28%, and those over 0.1 eV had the right sign in 96% of pairs. Ten phonon energies were 37% too low, largely as they leave out the ions beyond the cell.", "light": "Missed. All 16 energies were too low, by 0.45 eV on average (17%; DD-r²SCAN's missed by 12% and HISS's by 11%) and by up to 1.3 in ZnO, though changes over 0.2 eV within a host all had the right sign. Ten widths in GaN were within 11% on average, but their order was unreliable.", "cross_sections": "Missed badly. 30 of 44 got a value. The 16 that release under three times their relaxation energy were off by a median factor of 10, and by up to 10⁵. The other 14 were off by a median factor of about 6,000, and by up to 10¹⁰ or more, nearly all too low, as were all 7 at attractive centres.", "barriers": "Missed. The cross-sections' own had a value for only 11, which missed by 0.02 eV on average, or as much as their size. Of the 16 classical barriers on the curves, 8 were under 0.1 eV, and the rest were 0.12 to 2.3 eV. So a high barrier or a small cross-section here doesn't show that the real capture is slow."}, "known_error": "A random sample, of 69 levels of 25 defects, was repeated in HSE06 in a cell about twice as large, at one k-point. In gaps over 2 eV the levels moved by 0.3% of the gap on average, the relaxation energies by 1.5% of their mean and the barriers by 5% of theirs. In narrower gaps those were 1.3%, 7% and 27%, the last mostly in a few cases. Cross-sections typically moved under twofold, but at worst by over 10⁵ (in Ge). By the later, fuller set of those repeats, about one in nine distances between the minima, and one in seven Huang–Rhys factors, moved by 10% or more. Searching 26 crossings in all coordinates changed their barriers by about 20% of their mean, and lowered 5 by over 0.1 eV. In a small cell, VASP's HSE06 repeated 172 sums of the two relaxation energies to 0.3% of their mean in the wider gaps, and to 0.5% in the narrower. In one more it ended in another electronic state, and was 55% higher. A barrier that rests on an extended curve is rough. Searching 61 defects again, with three times the random moves, found a lower state at 7 of their 183 stable charges (4%).", "definitions": "Q is the mass-weighted distance along the straight line from the higher charge's minimum (x = 0) to the lower's (x = 1). A charge's relaxation energy is its energy at the other's structure above its own minimum. Its phonon energy is from the cell's curvature along Q about that minimum, and its Huang–Rhys factor counts the phonons in its relaxation. A barrier on the curves is the least classical energy at which the two states meet, with the carrier at its band's edge. Tunnelling or a crossing off the line can make a real activation energy far lower, and a repulsive centre's field adds to it. Marcus's is (released − λ)²/4λ, for the mean relaxation energy λ, where the two are within twofold. A capture is inverted if it releases more than the final charge's relaxation energy. Light's energies are vertical ones, between the level and that band's edge. They're given where they lie in the gap and both charges keep the carrier on the defect, and don't show that it glows. A width is at half height, for a Gaussian. It takes one vibration along the line for all those in the cell, and so is narrower than they would give wherever soft and stiff ones both take part. A cross-section is for direct capture by many phonons alone, into one final structure, and is the coefficient over √(3kT/m), with the density-of-states mass. It leaves out capture through excited or hydrogen-like states, other vibrations, Auger capture and light, so a real one can be far larger. The carrier is taken to be in its band, though many oxides trap holes by themselves. A host's atom between the sites, with an empty site beside it, has sometimes just swung aside by about 1 Å, with its bonds whole. A small v is a vacancy.", "notes_with_values_in_HSE06_unless_they_name_another_method": ["Some of these results are doubtful; see the notes after them."], "band_gap_eV": {"HSE06": 5.29, "DD-r²SCAN": 5.59, "HISS": 6.02, "r²SCAN": 4.36}, "level_above_valence_band_eV": {"HSE06": 4.09, "DD-r²SCAN": 4.12, "HISS": 4.45, "r²SCAN": 3.49}, "distance_between_the_minima_u½Å": {"HSE06": 0.65, "DD-r²SCAN": 0.67, "HISS": 0.72, "r²SCAN": 0.6}, "longest_move_of_an_atom_Å": {"HSE06": 0.12, "DD-r²SCAN": 0.12, "HISS": 0.13, "r²SCAN": 0.11}, "states": [{"charge": -1, "net_spin_μB": 0, "structure_in_HSE06": "One Mg lies on a 4-fold site of C, with 11 C at 1.86 to 2.58 Å and 1 B at 1.90 Å. One B lies 0.55 Å from a 4-fold site of C, with 3 C at 1.52 Å and 1 Mg at 1.90 Å. Those two atoms are 1.90 Å apart. Only an atom's twelve nearest neighbours are counted, and others may be as near as the last.", "relaxation_energy_eV": {"HSE06": 0.25, "DD-r²SCAN": 0.27, "HISS": 0.31, "r²SCAN": 0.22}, "phonon_energy_meV": {"HSE06": 70, "DD-r²SCAN": 71, "HISS": 71, "r²SCAN": 71}, "Huang_Rhys_factor": {"HSE06": 3.5, "DD-r²SCAN": 3.8, "HISS": 4.3, "r²SCAN": 3.1}}, {"charge": -2, "net_spin_μB": 1, "structure_in_HSE06": "One Mg lies on a 4-fold site of C, with 11 C at 1.85 to 2.57 Å and 1 B at 1.87 Å. One B lies 0.43 Å from a 4-fold site of C, with 3 C at 1.53 Å and 1 Mg at 1.87 Å. Those two atoms are 1.87 Å apart. Only an atom's twelve nearest neighbours are counted, and others may be as near as the last.", "relaxation_energy_eV": {"HSE06": 0.2, "DD-r²SCAN": 0.21, "HISS": 0.24, "r²SCAN": 0.18}, "phonon_energy_meV": {"HSE06": 66, "DD-r²SCAN": 66, "HISS": 66, "r²SCAN": 67}, "Huang_Rhys_factor": {"HSE06": 3.0, "DD-r²SCAN": 3.2, "HISS": 3.6, "r²SCAN": 2.7}}], "electron_capture": {"reaction": "B_C–Mg_C(-1) + e⁻ → B_C–Mg_C(-2)", "centre": "repulsive", "energy_released_eV": {"HSE06": 1.2, "DD-r²SCAN": 1.47, "HISS": 1.57, "r²SCAN": 0.87}, "barrier_on_the_curves_eV": {"HSE06": "not found, as the level stops moving", "DD-r²SCAN": "not found, as the level stops moving", "HISS": "not found, as the level stops moving", "r²SCAN": "not found, as the level stops moving"}, "Marcus's_barrier_eV": {"HSE06": 1.08, "DD-r²SCAN": 1.58, "HISS": 1.55, "r²SCAN": 0.56}, "emitted_light_eV": {"HSE06": 1.0, "DD-r²SCAN": 1.26, "HISS": 1.33, "r²SCAN": 0.69}, "its_width_at_0_K_eV": {"HSE06": 0.24, "DD-r²SCAN": 0.24, "HISS": 0.25, "r²SCAN": 0.23}, "absorbed_light_that_frees_the_carrier_eV": {"HSE06": 1.45, "DD-r²SCAN": 1.74, "HISS": 1.88, "r²SCAN": 1.08}, "no_cross_section": "The curves give none."}, "hole_capture": {"reaction": "B_C–Mg_C(-2) + h⁺ → B_C–Mg_C(-1)", "centre": "attractive", "energy_released_eV": {"HSE06": 4.09, "DD-r²SCAN": 4.12, "HISS": 4.45, "r²SCAN": 3.49}, "barrier_on_the_curves_eV": {"HSE06": "over 2.5", "DD-r²SCAN": "over 2.5", "HISS": "over 2.5", "r²SCAN": "over 2.5"}, "Marcus's_barrier_eV": {"HSE06": "over 2.5", "DD-r²SCAN": "over 2.5", "HISS": "over 2.5", "r²SCAN": "over 2.5"}, "emitted_light_eV": {"HSE06": 3.85, "DD-r²SCAN": 3.85, "HISS": 4.14, "r²SCAN": 3.27}, "its_width_at_0_K_eV": {"HSE06": 0.32, "DD-r²SCAN": 0.33, "HISS": 0.35, "r²SCAN": 0.3}, "absorbed_light_that_frees_the_carrier_eV": {"HSE06": 4.29, "DD-r²SCAN": 4.33, "HISS": 4.69, "r²SCAN": 3.67}, "doubts_on_the_cross_section": "In HSE06 the capture releases over three times its relaxation energy, where one vibration gives far too little, and other routes usually take over. An attractive centre often captures much faster through its hydrogen-like states.", "direct_multiphonon_cross_section_at_300_K_cm²": {"HSE06": "under 1e-24", "DD-r²SCAN": "under 1e-24", "HISS": "under 1e-24", "r²SCAN": "under 1e-24"}, "in_HSE06": {"coupling_eV_per_u½Å": 0.057, "coupling_taken_at": "B_C–Mg_C(-1)", "Sommerfeld_factor_at_300_K": 32.0}}, "agreement_between_methods": {"the_level_lies": {"in the gap's upper half": "HSE06, DD-r²SCAN, HISS and r²SCAN"}, "the_electron's_capture_is": {"inverted": "HSE06, DD-r²SCAN, HISS and r²SCAN"}, "the_hole's_capture_is": {"inverted": "HSE06, DD-r²SCAN, HISS and r²SCAN"}, "range_of_λ_among_the_hybrids_as_percent_of_its_mean": 20}, "atoms_in_HSE06": {"orbital_that_takes_the_carrier": "By Löwdin's projections at x = 0.5 and one k-point, which can make like atoms differ, it has 58% on B1 (mostly p), and 3% on the half of the atoms that is furthest from the defect.", "bonds_and_near_distances_that_change_most_Å_from_-1_to_-2": ["C3–Mg1 2.410 → 2.500", "C1–Mg1 2.410 → 2.500", "C2–Mg1 2.410 → 2.500", "C3–C9 1.571 → 1.533", "C7–C2 1.571 → 1.533", "C8–C1 1.571 → 1.533"], "columns": "atom | place at x = 0, in Å from the defect's middle | move to x = 1, in Å | moments at x = 0 and 1, in μB", "nearest_atoms": ["Mg1 | 0.55 -0.55 -0.55 | 0.05 -0.05 -0.05 | 0.00 0.11", "B1 | -0.55 0.55 0.55 | 0.07 -0.07 -0.07 | 0.00 0.37", "C1 | 0.71 1.15 1.15 | -0.01 0.02 0.02 | 0.00 0.05", "C2 | -1.15 -0.71 1.15 | -0.02 0.01 0.02 | 0.00 0.05", "C3 | -1.15 1.15 -0.71 | -0.02 0.02 0.01 | 0.00 0.05", "C4 | 1.68 -1.68 0.39 | 0.01 -0.01 0.01 | 0.00 0.01", "C5 | -0.39 -1.68 -1.68 | -0.01 -0.01 -0.01 | 0.00 0.01", "C6 | 1.68 0.39 -1.68 | 0.01 0.01 -0.01 | 0.00 0.01", "C7 | -2.04 0.23 2.04 | 0.00 -0.02 0.00 | 0.00 0.04", "C8 | -0.23 2.04 2.04 | 0.02 0.00 0.00 | 0.00 0.04", "C9 | -2.04 2.04 0.23 | 0.00 0.00 -0.02 | 0.00 0.04"]}, "curves_in_HSE06": {"columns": "x | Q in u½Å | the cell's energy in eV above its own minimum, of B_C–Mg_C(-1) | of B_C–Mg_C(-2). Brackets mark a point that the curve leaves out, as one charge's electrons are changing their state there or before it, and a dash one that wasn't obtained.", "points": ["-3.20 | -2.07 | 2.595 | (2.940)", "-2.35 | -1.52 | 1.400 | 1.885", "-1.54 | -1.00 | 0.602 | 1.127", "-0.75 | -0.49 | 0.142 | 0.568", "0.00 | 0.00 | 0.000 | 0.199", "0.25 | 0.16 | 0.015 | 0.115", "0.50 | 0.32 | 0.062 | 0.052", "0.75 | 0.49 | 0.139 | 0.013", "1.00 | 0.65 | 0.246 | 0.000", "1.81 | 1.17 | 0.801 | 0.157", "2.57 | 1.66 | 1.604 | 0.623", "3.30 | 2.14 | 2.655 | 1.416", "4.06 | 2.63 | 4.032 | 2.610"]}, "host_crystal": {"primitive_cell_Å": ["0.0000 1.7799 -1.7799", "-1.7799 -1.7799 0.0000", "0.0000 1.7799 1.7799"], "supercell_matrix": [[-3, 0, 3], [-3, 0, -3], [-3, -6, -3]], "nearest_image_Å": 10.7, "means_over_directions_in_r²SCAN": {"optical_permittivity": 5.78, "static_permittivity": 5.78}, "masses_of_one_band_and_valley_in_HSE06": {"electron": {"density_of_states": 0.48, "harmonic_mean": 0.37}, "hole": {"density_of_states": 0.61, "harmonic_mean": 0.33}}}, "notes_on_the_results": {"notes_with_values_in_HSE06_unless_they_name_another_method": ["In the search for starts this pair at -2 lay above its separated parts at every Fermi level, so there it isn't bound, and would last only while they can't move.", "In HSE06, DD-r²SCAN, HISS and r²SCAN the level stops moving along the line before it reaches the conduction band. An excited state, which an extended curve may follow, or other motions could still take it there, so this doesn't show that electrons are captured slowly."]}, "run_times": ["HSE06 relaxation and search for lower electronic states in our DFT code, 3 runs (216 atoms): 23 to 25 s each on one H100.", "HSE06 in our DFT code: both charges' relaxations, the points of both curves, and the searches for lower electronic states (216 atoms): 189 s on one H100.", "HSE06 relaxation of the perfect supercell, and band edges in the primitive cell, in our DFT code (216 atoms): 9 s on one H200.", "HSE06 electron–phonon couplings with the band edges in our DFT code (216 atoms): 103 s on one H100.", "DD-r²SCAN in our DFT code: both charges' relaxations, the points of both curves, and the searches for lower electronic states (216 atoms): 186 s on one H100.", "DD-r²SCAN relaxation of the perfect supercell, and band edges in the primitive cell, in our DFT code (216 atoms): 15 s on one H200.", "HISS in our DFT code: both charges' relaxations, the points of both curves, and the searches for lower electronic states (216 atoms): 220 s on one H100.", "HISS relaxation of the perfect supercell, and band edges in the primitive cell, in our DFT code (216 atoms): 27 s on one H200.", "r²SCAN in our DFT code: both charges' relaxations, the points of both curves, and the searches for lower electronic states (216 atoms): 845 s on 32 vCPUs (Intel Xeon 6975P-C).", "r²SCAN relaxation of the perfect supercell, and band edges in the primitive cell, in our DFT code (216 atoms): 27 s on 32 vCPUs (Intel Xeon)."]}